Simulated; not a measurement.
{"molecule": "GeF(OH)", "what": "The cross section and rate for the ionisation of fluoro(hydroxo)germanium by electrons, with its polarisability, in the gas", "formula": "HFGeO", "ligands": {"OH": "hydroxo"}, "about": "Each species is calculated as one molecule in vacuum, in its lowest form found. Molecules are chosen to fill series, and some have never been made.", "series": ["The ions of MF(OH), in the gas", "The ions of Ge(OH)X, in the gas", "The ions of GeFX, in the gas", "The ions of GeFₙ(OH), in the gas", "The ions of GeF₂₋ₙ(OH)ₙ, in the gas", "The ions of GeF(OH)ₙ, in the gas"], "method": {"structure": "The lowest form found of the neutral, a singlet, from starts that the learned potential OrbMol-v2 proposed. It was relaxed in ωB97X-D3(BJ), in PySCF.", "cross_section": "The binary-encounter-Bethe (BEB) model of Kim and Rudd (Phys. Rev. A 50, 3954), a formula with no fitted constant, on the binding and kinetic energies of Hartree–Fock orbitals from PySCF 2.15.1. Those are in def2-TZVP. The level with the largest share (93%) of the orbital that ωB97X-D3(BJ)'s ion lacks is moved to ωB97M-V's vertical ionisation energy, as is any that lies above that, and the others keep Hartree–Fock's energies, which are often too deep. The rates depend strongly on those levels, so they're rougher than the peak. It's the total over all the ions that a collision gives, but leaves out excitation followed by autoionisation. Orbitals of like energies are listed together. Atoms beyond Ne have that basis uncontracted, and SBKJC core potentials, after Huo and Kim (Chem. Phys. Lett. 319, 576). Ionisation from those cores is left out.", "on_G₀W₀'s_levels": "The same sum, on ωB97X-D3(BJ)'s orbitals in that basis, with their binding energies from PySCF's G₀W₀ (density-fitted, by analytic continuation), and with no level moved. Each estimates a band of the photoelectron spectrum, without spin–orbit coupling, though beyond about 20 eV a real band often breaks up into satellites. Levels that DFT puts deeper than 40 eV only keep DFT's energies, and are marked so. A level's make-up is Löwdin's, in the free atoms' orbitals.", "dipole_and_polarisability": "ωB97M-V without its VV10 term, in PySCF, with all electrons in x2c-TZVPPall and diffuse functions. The polarisability is the electronic part alone, from the dipole in small static fields."}, "checks_against_measurements": ["On 13 measured peak cross sections of main-group molecules (etchants, CO2 and halides of Si, Ga, Ge and Sn), BEB on Hartree–Fock's levels is off by a mean of 1.54 Å² (20.6%), and it misses the limits that were set beforehand (20% in values, 50% in their differences, and 85% of those with the right sign). Its mean signed error is -9.8%, and its largest is 3.71 Å². Its differences between related molecules are 38% off, and 10 of the 11 that are clearly not zero have the right sign. On those 13, BEB on G₀W₀'s levels is off by 22.7%, and misses the limits too. On 7 more (alcohols, oxides of nitrogen and C2H2), which are too few to judge, the two are off by 12.5% and 20.6%, or 16.1% and 19.5% with a rough value for SiMe4.", "The rates, and the cross sections away from the peak, aren't checked.", "On 240 measured photoelectron bands up to 20 eV, of 50 small closed-shell molecules with no metal (matched in order), G₀W₀ is off by a mean of 0.24 eV (1.6%) and at most 1.0 eV, which passes the limit of 3% that was set beforehand. On 58 measured first bands of closed shells, many with heavy atoms, G₀W₀ is off by a mean of 0.15 eV (1.3%) and at most 0.5 eV, which passes the limit of 3% that was set beforehand. Radicals' aren't checked.", "On 16 measured polarisabilities (of hydrides, halides, three metallocenes and OsO4), ωB97M-V is off by a mean of 0.31 Å³ (3.6%), which passes the limit of 6% that was set beforehand, as do its trends. It had no case like this one, so this counts as unchecked."], "vertical_ionisation_energy_eV": {"ωB97M-V": 11.15, "PBE0-D3(BJ)": 11.02, "r²SCAN-D4": 10.94, "B2GP-PLYP-D3(BJ)": 11.15, "CCSD(T)": 11.26}, "Hartree–Fock_orbitals_[binding_eV,kinetic_eV,electrons]": [[11.3, 28.1, 2, "moved to the ionisation energy"], [14.0, 57.0, 2], [14.8, 66.1, 2], [16.9, 77.8, 4], [18.3, 62.0, 2], [20.3, 46.2, 2], [36.1, 71.7, 2], [41.7, 103.0, 2], [559.6, 794.5, 2], [714.3, 1013.4, 2]], "BEB_cross_section_Å²": {"12 eV": 0.0926, "15 eV": 0.472, "20 eV": 1.46, "30 eV": 3.24, "50 eV": 4.87, "70 eV": 5.4, "100 eV": 5.49, "200 eV": 4.66, "500 eV": 2.9, "1000 eV": 1.8}, "its_peak": {"eV": 90, "Å²": 5.51}, "BEB_rate_coefficient_for_Maxwellian_electrons_m³_per_s": {"kT = 2 eV": {"value": 7e-17, "with_the_methods'_highest_and_lowest_ionisation_energies": [6.6e-17, 7.9e-17]}, "kT = 3 eV": {"value": 6.9e-16, "with_the_methods'_highest_and_lowest_ionisation_energies": [6.7e-16, 7.4e-16]}, "kT = 5 eV": {"value": 5.3e-15, "with_the_methods'_highest_and_lowest_ionisation_energies": [5.2e-15, 5.5e-15]}, "kT = 10 eV": {"value": 3.2e-14, "with_the_methods'_highest_and_lowest_ionisation_energies": [3.1e-14, 3.2e-14]}}, "on_G₀W₀'s_levels": {"G₀W₀_levels_[binding_eV,kinetic_eV,electrons,make-up]": [[11.2, 36.8, 2, "39% Ge 4s, 24% Ge 4p"], [12.5, 59.3, 2, "87% O 2p"], [13.3, 70.0, 2, "54% O 2p, 35% F 2p"], [14.8, 75.0, 4, "84% F 2p"], [16.6, 63.6, 2, "43% F 2p, 34% O 2p"], [18.8, 41.3, 2, "42% O 2p, 32% Ge 4s"], [31.2, 72.4, 2, "72% O 2s"], [35.7, 102.9, 2, "88% F 2s"], [523.1, 793.9, 2, "100% O 1s", "DFT's"], [672.7, 1012.9, 2, "100% F 1s", "DFT's"]], "BEB_cross_section_Å²": {"12 eV": 0.0753, "15 eV": 0.575, "20 eV": 1.83, "30 eV": 3.79, "50 eV": 5.58, "70 eV": 6.15, "100 eV": 6.22, "200 eV": 5.25, "500 eV": 3.25, "1000 eV": 2.01}, "its_peak": {"eV": 88, "Å²": 6.25}, "BEB_rate_coefficient_for_Maxwellian_electrons_m³_per_s": {"kT = 2 eV": 8.1e-17, "kT = 3 eV": 8.3e-16, "kT = 5 eV": 6.4e-15, "kT = 10 eV": 3.7e-14}, "agreement": "Its first level, at 11.18 eV, is within 1% of ωB97M-V's vertical ionisation energy. Its peak is 13% above that on Hartree–Fock's levels, and its rate at kT = 3 eV is 20% above theirs."}, "in_ωB97M-V": {"dipole_moment_D": 0.9, "mean_polarisability_Å³": 5.14}, "atoms_in_ωB97X-D3(BJ)_Å": "Ge 0.000 0.000 0.000; F 1.408 1.020 -0.331; O 0.810 -1.559 -0.220; H 1.744 -1.490 -0.449", "run_times": ["ωB97X-D3(BJ) relaxations of a neutral species, with its vibrations, and its single points in four functionals and with spin–orbit coupling, and its ions at that structure, its Hartree–Fock orbitals and its dipole in small fields, in PySCF (4 atoms): 182 s on 4 vCPUs (AMD EPYC).", "ωB97X-D3(BJ) single points of a neutral and its cation, with the neutral's Hartree–Fock orbitals and G0W0 levels, in PySCF (4 atoms): 23 s on 4 vCPUs (Intel Xeon)."]}